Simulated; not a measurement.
{"formula": "Rb3K2AgI6", "space_group": "C2/m", "property": "orbital make-up of the electronic states", "method": {"name": "r²SCAN+rVV10, with Löwdin's projections of the states", "program": "our DFT code", "known_error": "In our tests on 61 crystals, our DFT code and VASP agreed within 0.05 eV on a centre and 1 point on a share nine times in ten, but another choice of orbitals often changes a share by 10 to 60% of itself, and typically moves a centre by 0.1 eV, or by 0.3 for an early metal's d and 0.7 for a metal's p."}, "notes": ["Our DFT code projects the states on free atoms' orbitals, made orthogonal by Löwdin's method, and our own script averages over energy, so counts and shares are approximate.", "A shell's centre is the mean energy of the middle 80% of its filled states, over all its element's atoms, and its marks are the means around their 10% and 90% points. Its count includes its share of the bonds, so a formally empty shell has one too.", "Energies are from the valence-band top, and states are counted down to −12 eV, or −17 for Rb 4p, K 3p and I 5p. A shell may have gaps between its marks, so its centre is a mean and needn't be a level. Weight in a distant band can pull a mark far out, and the centre too.", "The shares of the highest filled and the lowest empty state are means over any states that are degenerate with them. Those within 0.3 eV can differ, since a flatter band nearby can outweigh that state.", "These states are calculated without spin–orbit coupling, which would split I 5p and Rb 4p.", "The remaining notes are on the crystal's structure and ground state.", "r²SCAN+rVV10 puts Cu's and Ag's filled d levels too high, so such a compound's gap is typically 1 to 2 eV too narrow, and can close.", "With spin–orbit coupling a gap in r²SCAN+rVV10 is usually too narrow, so it needn't be nearer the real one than the gap without."], "caution": "Some of these results are doubtful; see the notes after them.", "structure": {"cell": {"a": 8.528, "b": 14.721, "c": 8.594, "beta": 109.41}, "sites": [["Rb", "2a", 0, 0, 0], ["Rb", "4g", 0, 0.3246, 0], ["K", "4h", 0, 0.164, 0.5], ["Ag", "2d", 0, 0.5, 0.5], ["I", "4i", 0.2694, 0, 0.729], ["I", "8j", 0.2744, 0.1536, 0.2807]], "relaxed_in": "r²SCAN+rVV10", "starting_structure": "a calculated one from the Alexandria database"}, "values": {"filled_shells": {"Rb 4p": {"electrons_per_atom": 6.0, "centre_eV": -9.99, "lower_mark_eV": -10.2, "upper_mark_eV": -9.9}, "K 3p": {"electrons_per_atom": 6.0, "centre_eV": -12.69, "lower_mark_eV": -12.7, "upper_mark_eV": -12.5}, "Ag 4d": {"electrons_per_atom": 10.0, "centre_eV": -2.0, "lower_mark_eV": -2.5, "upper_mark_eV": -0.5}, "I 5p": {"electrons_per_atom": 5.7, "centre_eV": -1.08, "lower_mark_eV": -2.1, "upper_mark_eV": -0.4}}, "shares_within_0.3_eV_of_the_valence_band_top_percent": {"I 5p": 73, "Ag 4d": 24, "the rest": 3}, "shares_within_0.3_eV_of_the_conduction_band_bottom_percent": {"I 5p": 8, "the rest": 92}, "shares_of_the_highest_filled_state_percent": {"I 5p": 74, "Ag 4d": 24, "the rest": 2}, "shares_of_the_lowest_empty_state_percent": {"I 5p": 4, "the rest": 96}}, "ground_state": {"method": "r²SCAN+rVV10", "program": "our DFT code", "energy_above_hull_meV_per_atom": 49, "magnetic_order": "none"}, "notes_on_the_results": {"notes": ["The highest energy at which Rb 4p holds most of the states is −9.76 eV, and the next band begins 7.25 eV above that. The highest energy at which K 3p holds most of the states is −12.61 eV, and the next band begins 1.05 eV above that.", "The rest of the states lies in shells that aren't named, such as most elements' outer s, or in no orbital, as between the atoms. At the conduction-band bottom it is so large that the named shells are a poor description. Most metals' empty p shells aren't projected on, so their neighbours' counts and shares take in part of that weight.", "The remaining notes are on the crystal's structure and ground state.", "The crystal's relaxation moved far from the starting structure."]}, "run_times": {"this_property": ["Our DFT code, r²SCAN+rVV10 single point with density of states (12 atoms, 48 k-points, 448-point k-mesh for the density of states): 26 s on 16 vCPUs (AMD EPYC)."]}}